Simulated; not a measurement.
{"formula": "BaCaPtGa", "space_group": "Amm2", "property": "Bader charges", "method": {"name": "r²SCAN, with Bader's analysis of the density", "program": "our DFT code", "known_error": "In our tests on over 100 crystals, our DFT code's and VASP's mean charges of an element differed by 0.01 e in the median, and by about 0.3 e at most, in perchlorates, where our DFT code's match a calculation with all the electrons."}, "notes": ["A Bader charge is not an oxidation state: in a salt it's usually smaller, and in an alloy it also counts how the atoms share the space.", "Our own script averages the atoms' charges, and gives any maximum of the density on a bond between two like atoms of a non-metal or metalloid to those atoms.", "Electrons between the atoms, as in an electride, count as an atom's unless the density has a maximum there.", "The values leave out spin–orbit coupling."], "structure": {"cell": {"a": 4.423, "b": 4.437, "c": 12.281}, "sites": [["Ba", "2a", 0, 0, 0], ["Ca", "2b", 0.5, 0, 0.2703], ["Pt", "2b", 0.5, 0, 0.6159], ["Ga", "2a", 0, 0, 0.7121]], "relaxed_in": "r²SCAN", "starting_structure": "a calculated one from the Alexandria database"}, "values": {"mean_charges_e": {"Ba": 1.16, "Ca": 1.31, "Pt": -1.79, "Ga": -0.69}, "mean_basin_volumes_Å3": {"Ba": 31.5, "Ca": 17.8, "Pt": 38.9, "Ga": 32.3}}, "ground_state": {"method": "r²SCAN", "program": "our DFT code", "energy_above_hull_meV_per_atom": 86, "magnetic_order": "none"}, "run_times": {"this_property": ["Our DFT code, r²SCAN single point with Bader charges (4 atoms, 1,760 k-points): 34 s on 4 vCPUs (AMD EPYC)."]}}